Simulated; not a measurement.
{"formula": "Tl3HoI6", "space_group": "C2", "property": "band gap", "method": {"name": "HSE06, without phonons or spin–orbit coupling, but for the values that name the coupling", "program": "Our DFT code (and our DFT code for the ground state's spin–orbit coupling)", "known_error": "In our tests on ten halides of Tl or Pb, HSE06 without spin–orbit coupling missed the measured gap by 0.3 eV on average, either way."}, "notes": ["Real 4f levels can lie within the gap, and absorb light below it.", "In our tests on five halides of Tl or Pb, HSE06's gap with the coupling was 0.4 to 1.0 eV narrower than the measured one.", "Coordinates of k are in the reciprocal axes of the conventional cell.", "The remaining notes are on the crystal's structure and ground state.", "Ho is calculated as trivalent, with its 4f electrons held in the core, so their moment and levels are left out. Its PAW file is pslibrary's, regenerated with an added f projector that was set by agreement with VASP."], "structure": {"cell": {"a": 8.293, "b": 14.606, "c": 7.887, "beta": 112.9}, "sites": [["Tl", "2a", 0, 0, 0], ["Tl", "2a", 0, 0.3414, 0], ["Tl", "2b", 0, 0.8465, 0.5], ["Ho", "2a", 0, 0.6691, 0], ["I", "4c", 0.2131, 0.6677, 0.7638], ["I", "4c", 0.2428, 0.8129, 0.2453], ["I", "4c", 0.2348, 0.5263, 0.2509]], "relaxed_in": "r²SCAN+rVV10", "starting_structure": "a calculated one, made by putting other elements into a structure from the Materials Project or the Crystallography Open Database and relaxing it with the learned potential PET-OMat"}, "values": {"band_gap_eV": 3.26, "gap_type": "indirect", "valence_top_at": "zone-boundary point k = (0, 1, 0)", "conduction_bottom_at": "Γ", "least_direct_gap_eV": 3.47, "least_direct_gap_at": "zone-boundary point k = (0, 1, 0)", "band_gap_with_spin_orbit_eV": 2.87, "least_direct_gap_with_spin_orbit_eV": 3.06}, "ground_state": {"method": "r²SCAN+rVV10", "program": "Our DFT code, and our DFT code for spin–orbit coupling", "energy_above_hull_meV_per_atom": 31, "band_gap_eV": 2.86, "band_gap_with_spin_orbit_eV": 2.47, "magnetic_order_without_4f_moments": "none"}, "notes_on_the_results": {"notes": ["The gap with spin–orbit coupling is HSE06's, less the 0.39 eV that the coupling takes from the gap in r²SCAN+rVV10 on this structure. That is only an estimate. The least direct gap with it is estimated in the same way. HSE06 itself wasn't run with the coupling, which the build that ran it can't add with 4f electrons in the core.", "The remaining notes are on the crystal's structure and ground state.", "The earlier builds can't add it with PAW files that hold 4f electrons in the core. The two runs' gaps are 2.47 eV with the coupling and 2.86 eV without it, and the gap that is given adds that change to the ground state's own."]}, "run_times": {"this_property": ["Our DFT code, HSE06 single point with band energies (10 atoms, 3×3×3 k-mesh, bands at 7 k-points): 2.1 min on 16 vCPUs (Intel Xeon 6975P-C)."]}}